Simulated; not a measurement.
{"property": "how strain changes a hop's barrier", "host": "polar Hf0.5Zr0.5O2 with its cations ordered", "formula": "HfZrO4", "defect": "an interstitial Li", "symbol": "Li_i", "method": "Plane-wave PAW DFT, in a supercell of 144 sites with one k-point away from Γ, Gaussian smearing of 0.01 eV and no symmetry, at 0 K and without vibrations, dispersion or spin–orbit coupling. The starts are the lowest form and the highest saddle of the lowest path for long-range travel that a search with elastic bands had found in r²SCAN, without strain and with an older build. r²SCAN relaxed the atoms to 0.005 eV/Å without strain, and to 0.01 at each strain of the series. The saddle, to twice those forces, came from a minimum-mode search that tested its curvature and order once but not its ends, and was mostly followed by relaxations across that mode and our own Newton steps along it. HSE06 and PBEsol each moved the atoms again, without strain. Each method has its own lattice and elastic constants, and its cutoff's middle is 570 eV in r²SCAN, 510 eV in HSE06 and 510 eV in PBEsol. Each relaxed cell was searched for lower electronic states. A strained one starts from the unstrained structure and magnetic order, so another form may come lower under strain. Dipoles come from the stress less the perfect supercell's, averaged over the defect's own symmetry. Charged formation energies have Kumagai and Oba's correction, with r²SCAN's static permittivity and its slope in the strain. Their dipoles take the band edge's own slope, in place of the program's estimated offset. A barrier is a plain difference of energies.", "known_error": "This kind missed its check against measurements. The main methods missed five measured migration volumes, all small, by 93% of their mean size on average. Only one was in a host with a gap, germanium, where r²SCAN has the right sign but over twice the size. No saddle's anisotropy was checked. A migration volume can depend on the supercell's size, mostly in oxides and Ge. In r²SCAN a larger supercell changed 13 of 77 migration volumes by over 10% and 0.5 Å³, with a median of 19% among those. Ten of them were among the 32 in oxides, and two among the five in Ge.", "definitions": "Strain and stress are positive in tension. The conventional cell's a lies along x and its b in the plane of x and y, and tensors are listed as xx, yy, zz, yz, xz and xy. The elastic dipole is minus the formation energy's slope in the strain, with the atoms' chemical potentials fixed. The relaxation volume is that energy's slope in the pressure, where 1 Å³ is 6.24 meV/GPa. It's the crystal's change of volume at a fixed number of sites. An atom's listed neighbours are only its nearest, and may leave out bonds that are over about a tenth longer. A charged defect's values depend on where its electrons go, and have the Fermi level tied to the valence band's top unless they name the conduction band. Where a strain splits either edge, dipoles and slopes take its mean. The barrier is the saddle's energy over the lowest form's, which needn't lie beside it, and leaves out the defect's formation. The migration dipole is the saddle's less the mean over the lowest form's orientations, and a positive migration volume means that pressure raises the barrier. Under biaxial strain the crystal is a film on the named plane with a free face, and under uniaxial stress a bar along the named direction with free sides, both by linear elasticity.", "notes": ["Another saddle on the path lay within 0.15 eV of this one, and could become the highest under strain.", "Another form lay within 0.15 eV of the lowest, and could fall below it under strain.", "This charge needn't be the stable one at a given Fermi level.", "Without strain, one such path runs only along one line, or any equivalent one, and the search found none as low that spreads further."], "host_crystal": {"space_group": "Pc", "a_b_c_Å": {"r²SCAN": [5.265, 5.051, 5.078], "HSE06": [5.256, 5.046, 5.072], "PBEsol": [5.242, 5.034, 5.056]}, "β_in_r²SCAN_degrees": 90.2, "volume_per_atom_Å3": {"r²SCAN": 11.25, "HSE06": 11.21, "PBEsol": 11.12}, "bulk_modulus_GPa": {"r²SCAN": 214, "HSE06": 215, "PBEsol": 215}, "elastic_constants_in_r²SCAN_GPa": {"C11": 374, "C12": 143, "C13": 108, "C15": -1, "C22": 404, "C23": 130, "C25": 3, "C33": 395, "C35": 2, "C44": 92, "C46": -2, "C55": 89, "C66": 130}, "band_gap_eV": {"r²SCAN": 4.47, "HSE06": 5.63, "PBEsol": 3.93}, "gap_under_pressure_meV_per_GPa": {"r²SCAN": 13.0, "HSE06": 10.9, "PBEsol": 14.0}}, "lowest_form": {"charge": 1, "net_spin_μB": 0, "structure_in_r²SCAN": {"point_group_within_0.1_Å": "1", "in_words": "One Li lies between the sites, with 1 O at 1.76 Å, 4 O at 1.92 to 2.09 Å and 2 Hf at 2.42 to 2.54 Å.", "nearest_atoms_Å": ["Li 0.00 0.00 0.00", "O -1.35 -0.75 -0.85", "O 0.85 1.27 1.15", "O 0.60 1.28 -1.33", "O 1.28 -1.30 -0.75", "O 0.05 -1.32 1.62", "Hf 2.40 0.35 -0.10", "Hf -0.46 -2.50 -0.12"]}, "Bader_charges_and_volumes_in_r²SCAN": "Li +0.86 e and 2.4 Å³; the perfect host's Hf +2.73 e and 9.8 Å³; the perfect host's O -1.36 e and 12.0 Å³; the perfect host's Zr +2.70 e and 9.9 Å³", "elastic_dipole_eV": {"r²SCAN": [11.2, 3.2, 4.5, -0.3, -0.7, 1.3], "HSE06": [11.4, 3.1, 4.6, -0.4, -0.8, 1.2], "PBEsol": [10.4, 3.2, 4.3, -0.2, -0.7, 1.3]}, "relaxation_volume_Å3": {"r²SCAN": 4.9, "HSE06": 5.1, "PBEsol": 4.5}, "relaxation_volume_with_the_Fermi_level_at_the_conduction_band_Å3": {"r²SCAN": 7.0, "HSE06": 6.8, "PBEsol": 6.7}}, "saddle": {"charge": 1, "net_spin_μB": 0, "structure_in_r²SCAN": {"point_group_within_0.1_Å": "1", "in_words": "One Li lies between the sites, with 3 O at 1.66 to 1.71 Å and 1 Hf at 2.29 Å.", "nearest_atoms_Å": ["Li 0.00 0.00 0.00", "O -1.16 1.10 0.44", "O 1.62 0.37 0.26", "O -0.29 -1.65 -0.34", "Hf 1.24 -0.81 -1.75"]}, "Bader_charges_and_volumes_in_r²SCAN": "Li +0.84 e and 2.2 Å³", "elastic_dipole_eV": {"r²SCAN": [11.9, 2.8, 4.2, 4.8, -3.1, 0.5], "HSE06": [12.0, 2.7, 4.5, 4.9, -3.4, 0.3], "PBEsol": [11.7, 2.8, 3.6, 4.5, -2.9, 0.6]}, "relaxation_volume_Å3": {"r²SCAN": 4.9, "HSE06": 5.1, "PBEsol": 4.5}, "relaxation_volume_with_the_Fermi_level_at_the_conduction_band_Å3": {"r²SCAN": 7.0, "HSE06": 6.9, "PBEsol": 6.8}}, "hop": {"largest_moves_between_its_ends": "Li by (1.4, 0.0, 2.5) Å", "barrier_eV": {"r²SCAN": 1.19, "HSE06": 1.2, "PBEsol": 1.16}, "migration_dipole_eV": {"r²SCAN": [0.7, -0.5, -0.3, 4.8, -2.4, 0.5], "HSE06": [0.6, -0.5, -0.1, 4.9, -2.7, 0.3], "PBEsol": [1.3, -0.4, -0.7, 4.5, -2.1, 0.6]}, "migration_volume_Å3": {"r²SCAN": 0.0, "HSE06": 0.1, "PBEsol": 0.1}, "slopes_of_the_barrier": {"meV_per_%_of_biaxial_strain": {"(0 0 1)": {"r²SCAN": -5, "HSE06": -2, "PBEsol": -13}}, "meV_per_%_of_strain_under_uniaxial_stress": {"[1 0 0]": {"r²SCAN": -9, "HSE06": -7, "PBEsol": -15}}}, "classical_rates_with_an_assumed_prefactor_of_1e13_per_s": {"at_400_°C": {"log10_of_hops_per_s": {"r²SCAN": 4.1, "HSE06": 4.0, "PBEsol": 4.3}, "factor_at_1_GPa_of_pressure": {"r²SCAN": 1.0, "HSE06": 0.99, "PBEsol": 0.99}, "range_of_the_methods_in_decades": 0.3}}}, "agreement_of_the_methods": "Each of the defect's volumes and slopes has 3 methods. Of the 6 that aren't close to zero, they agree on every sign, and their range is a median 12% of the largest size.", "series_in_r²SCAN": {"hydrostatic_pressure": {"volume_change_%": [-1.5, 0.0, 1.5], "pressure_GPa": [3.35, 0.0, -3.07], "lowest_form": {"mean_distance_from_Li_to_its_4_nearest_O_Å": [1.884, 1.897, 1.913]}, "saddle": {"mean_distance_from_Li_to_its_3_nearest_O_Å": [1.673, 1.682, 1.692]}, "barrier_eV": [1.191, 1.19, 1.191]}, "biaxial_strain_on_(0 0 1)": {"strain_%": [-2.0, -1.0, 0.0, 1.0, 2.0], "stress_GPa": [-10.07, -4.84, 0.0, 4.34, 8.03], "volume_change_per_unit_strain": 1.4, "lowest_form": {"mean_distance_from_Li_to_its_4_nearest_O_Å": [1.874, 1.885, 1.897, 1.913, 1.936]}, "saddle": {"mean_distance_from_Li_to_its_3_nearest_O_Å": [1.655, 1.668, 1.682, 1.698, 1.716]}, "barrier_eV": [1.203, 1.196, 1.19, 1.189, 1.201]}, "uniaxial_stress_along_[1 0 0]": {"strain_%": [-1.0, 0.0, 1.0], "stress_GPa": [-3.23, 0.0, 3.01], "volume_change_per_unit_strain": 0.53, "lowest_form": {"mean_distance_from_Li_to_its_4_nearest_O_Å": [1.897, 1.897, 1.899]}, "saddle": {"mean_distance_from_Li_to_its_3_nearest_O_Å": [1.676, 1.682, 1.688]}, "barrier_eV": [1.2, 1.19, 1.183]}}, "run_times": ["r²SCAN relaxation and search for lower states of the perfect supercell, in the DFT code (144 atoms): 185 s on 8 vCPUs (AMD EPYC).", "r²SCAN relaxation and search for lower states, in the DFT code (145 atoms): 202 s on 8 vCPUs (AMD EPYC).", "r²SCAN relaxations and searches for lower states under strain of the perfect supercell, in the DFT code, 3 runs (144 atoms): 378 to 863 s each on 8 vCPUs (AMD EPYC).", "r²SCAN relaxations and searches for lower states under strain, in the DFT code (145 atoms): 1,607 s on 8 vCPUs (AMD EPYC).", "r²SCAN saddle search and search for lower states, in the DFT code (145 atoms): 642 s on 8 vCPUs (AMD EPYC).", "r²SCAN saddle searches and searches for lower states under strain, in the DFT code (145 atoms): 1,808 s on 8 vCPUs (AMD EPYC).", "HSE06 relaxation and search for lower states of the perfect supercell, in the DFT code (144 atoms): 38 s on one H100.", "HSE06 relaxation and search for lower states, in the DFT code (145 atoms): 35 s on one H200.", "HSE06 saddle search and search for lower states, in the DFT code (145 atoms): 58 s on one H200.", "PBEsol relaxation and search for lower states of the perfect supercell, in the DFT code (144 atoms): 92 s on 8 vCPUs (AMD EPYC).", "PBEsol relaxation and search for lower states, in the DFT code (145 atoms): 135 s on 8 vCPUs (AMD EPYC).", "PBEsol saddle search and search for lower states, in the DFT code (145 atoms): 107 s on 8 vCPUs (AMD EPYC)."]}